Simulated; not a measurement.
{"formula": "Co3In2S2", "space_group": "R-3m", "property": "plasma frequency and Fermi velocity", "method": {"name": "r²SCAN", "program": "The DFT code and BoltzTraP2 26.3.1", "known_error": "In our tests on 28 metals, its plasma frequencies missed the measured ones by 13% in the median and were mostly too high, most of all in the magnets Fe and FeSn, at 1.7 and 2.6 times the measured."}, "notes": ["BoltzTraP2 interpolated the bands from 694 irreducible k-points. The sums over the Fermi surface are at 300 K, without spin–orbit coupling, averaged over magnetic domains. The plasma frequency is Drude's, unscreened. All electrons are taken to have one mean free path λ, which isn't calculated. Correlations that make electrons heavier are left out.", "These are the figures of the magnetic order that is given, and can change much with that order.", "The remaining notes are on the crystal's structure and ground state.", "r²SCAN can give a metal moments that are too large, or that the real one lacks, and can choose the wrong order.", "r²SCAN puts the magnetic metals Cr, Fe and Co too low in energy beside many of their compounds, so this crystal's energy above the hull may be too high."], "caution": "Some of these results are doubtful; see the notes after them.", "structure": {"cell": {"a": 5.302, "c": 13.696}, "sites": [["Co", "9d", 0.5, 0, 0.5], ["In", "3a", 0, 0, 0], ["In", "3b", 0, 0, 0.5], ["S", "6c", 0, 0, 0.2779]], "relaxed_in": "r²SCAN", "starting_structure": "a measured one from the Crystallography Open Database"}, "values": {"plasma_frequency_eV": 0.57, "rms_fermi_velocity_1e5_m_per_s": 1.96, "resistivity_times_mean_free_path_1e-16_ohm_m2": 384, "lowest_plasma_frequency_eV": 0.55, "highest_plasma_frequency_eV": 0.62, "resistivity_times_mean_free_path_along_best_axis_1e-16_ohm_m2": 355, "resistivity_times_mean_free_path_along_worst_axis_1e-16_ohm_m2": 401}, "ground_state": {"method": "r²SCAN", "program": "dft", "energy_above_hull_meV_per_atom": 74, "magnetic_order": "antiferromagnetic"}, "notes_on_the_results": {"notes": ["The plasma frequency is 0.55 eV in the ab plane and 0.62 along c, with a root mean square of 0.57.", "The resistivity times λ is 401 × 10⁻¹⁶ Ω m² in the ab plane and 355 along c, with a harmonic mean of 384.", "In this method it has few carriers, whose number rests on a slight overlap of the bands, so these figures are only rough.", "The remaining notes are on the crystal's structure and ground state.", "In its magnetic order, a distortion strains the crystal by up to 0.6% and shifts atoms by up to 0.03 Å, which is averaged out in the structure that is given.", "The ground state's bands, in r²SCAN, touch or overlap only slightly, and that functional can close a real gap."]}, "run_times": {"this_property": ["r²SCAN single point with band energies, 6 runs (14 atoms, 512 k-points, spin-polarised): from 93 s (bands at 104 k-points) to 2.6 min (bands at 320 k-points) on 16 vCPUs (AMD EPYC), summing to 11 min.", "BoltzTraP2, band interpolation and Boltzmann transport, 3 runs (14 atoms): from 3 s (12 bands, 104 irreducible k-points) to 4 s (14 bands, 694 irreducible k-points) on 4 vCPUs (AMD EPYC), summing to 11 s.", "Together these used 3.1 vCPU-hours."]}}